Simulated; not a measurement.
{"formula": "Ca3In2Ga3", "space_group": "Cmcm", "property": "Bader charges", "method": {"name": "r²SCAN, with Bader's analysis of the density", "program": "our DFT code", "known_error": "In our tests on over 100 crystals, our DFT code's and VASP's mean charges of an element differed by 0.01 e in the median, and by about 0.3 e at most, in perchlorates, where our DFT code's match a calculation with all the electrons."}, "notes": ["Sites are numbered by element in the order of the structure's list, and are given only where an element's atoms differ by 0.05 e or more.", "A Bader charge is not an oxidation state: in a salt it's usually smaller, and in an alloy it also counts how the atoms share the space.", "Our own script averages the atoms' charges, and gives any maximum of the density on a bond between two like atoms of a non-metal or metalloid to those atoms.", "Electrons between the atoms, as in an electride, count as an atom's unless the density has a maximum there."], "values": {"mean_charges_e": {"Ca": 1.35, "In": -0.6, "Ga": -0.95}, "charges_of_unlike_sites_e": {"Ga1": -1.38, "Ga2": -0.73}, "mean_basin_volumes_Å3": {"Ca": 15.6, "In": 30.4, "Ga": 29.7}}, "structure": {"cell": {"a": 4.581, "b": 11.25, "c": 15.256}, "sites": [["Ca", "4c", 0, 0.1352, 0.25], ["Ca", "8f", 0, 0.417, 0.1125], ["In", "8f", 0, 0.2891, 0.5967], ["Ga", "4c", 0, 0.847, 0.25], ["Ga", "8f", 0, 0.1033, 0.0352]], "relaxed_in": "r²SCAN", "starting_structure": "a calculated one from the Alexandria database"}, "ground_state": {"method": "r²SCAN", "program": "our DFT code", "energy_above_hull_meV_per_atom": 42, "magnetic_order": "none"}, "run_times": {"this_property": ["Our DFT code, r²SCAN single point with Bader charges (16 atoms, 288 k-points): 21 s on 16 vCPUs (AMD EPYC)."]}}